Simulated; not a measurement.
{"formula": "Cs2MgSn3Se8", "space_group": "P2_12_12_1", "property": "relaxed structure and formation energy", "method": {"name": "r²SCAN+rVV10", "program": "dft", "known_error": "On compounds with a large volume per atom in our tests, it missed measured formation enthalpies by 0.06 eV per atom and volumes by 1.7% on average. Its competing phases and elements may have used any of our builds. Put on one zero, their energies agreed within 0.13 meV per atom in nine of ten, but about one magnetic run in fifty ended in another state."}, "notes": ["A learned potential took the relaxation's first steps, and DFT finished it. No distortion of lower symmetry was looked for, except any that an order of spins or orbitals brings, so the crystal may be unstable against one.", "The values with spin–orbit coupling rest on a further run, with no atom moved. All the others leave it out.", "The hull is built from a list of measured and predicted phases of these elements, in the same method. Most of those were relaxed by a learned potential and then loosely by DFT, which in a few left the potential's cell as it was.", "A label such as Cs1 counts that element's sites, in the structure's order.", "The formation energy is relative to bcc Cs, hcp Mg, grey Sn and trigonal Se.", "Our list of phases has no other structure of this formula, so none was compared.", "The gap in r²SCAN+rVV10 is typically 20 to 30% too narrow, by our tests."], "values": {"formation_energy_eV_per_atom": -0.889, "energy_above_hull_meV_per_atom": 0, "cohesive_energy_eV_per_atom": 3.42, "band_gap_eV": 1.65, "gap_is_direct": true, "least_direct_gap_eV": 1.65, "density_g_per_cm3": 4.56, "volume_Å3_per_atom": 33.21, "magnetic_order": "none", "formation_energy_with_spin_orbit_eV_per_atom": -0.887, "band_gap_with_spin_orbit_eV": 1.59, "least_direct_gap_with_spin_orbit_eV": 1.59, "dimensions_of_bonding": 3, "is_polar": false, "nearest_neighbours_Å": {"Sn–Se": 2.48, "Mg–Se": 2.56, "Cs–Se": 3.67}, "neighbours": {"Cs1": "11 Se at 3.67 to 4.49 Å, 1 Cs at 4.34 Å, 4 Sn at 4.42 to 4.69 Å and 2 Mg at 4.49 and 4.61 Å [1 more Se at 5.19 Å]", "Cs2": "9 Se at 3.67 to 4.05 Å", "Mg": "4 Se (1 at 2.56, 1 at 2.57 and 2 at 2.58 Å) [MgSe₄ tetrahedron, angles 98 to 116°]", "Sn1, Sn2 and Sn3": "4 Se at 2.48 to 2.59 Å [SnSe₄ tetrahedron, angles 96 to 118°]", "Se1 and Se6": "2 Sn at 2.56 to 2.59 Å (84 to 99° apart) and 3 Cs at 3.67 to 4.24 Å", "Se2": "2 Sn at 2.55 and 2.59 Å (96° apart) and 3 Cs (1 at 3.91, 1 at 3.94 and 1 at 4.49 Å)", "Se3": "1 Sn at 2.48 Å, 1 Mg at 2.58 Å and 3 Cs (1 at 3.77, 1 at 3.88 and 1 at 4.46 Å)", "Se4": "1 Sn at 2.48 Å, 1 Mg at 2.58 Å and 3 Cs (1 at 3.86, 1 at 4.03 and 1 at 4.13 Å)", "Se5": "1 Sn at 2.49 Å, 1 Mg at 2.56 Å and 1 Cs at 3.71 Å", "Se7": "1 Sn at 2.49 Å, 1 Mg at 2.57 Å and 2 Cs at 3.67 and 3.75 Å", "Se8": "2 Sn at 2.57 and 2.58 Å (84° apart) and 2 Cs at 3.93 and 4.08 Å"}, "shortest_distances_of_other_pairs_Å": {"Sn–Sn": 3.44, "Mg–Sn": 3.76}, "lowest_mixture_of_other_formulas": [{"formula": "Cs2Sn2Se5", "space_group": "C2/c", "share_of_atoms": 0.643, "formation_energy_eV_per_atom": -0.895, "structure_is_by_analogy": true}, {"formula": "SnSe2", "space_group": "P-3m1", "share_of_atoms": 0.214, "formation_energy_eV_per_atom": -0.443, "structure_is_from": "the Materials Project"}, {"formula": "MgSe", "space_group": "Fm-3m", "share_of_atoms": 0.143, "formation_energy_eV_per_atom": -1.473, "structure_is_from": "the Materials Project"}], "energy_above_that_mixture_meV_per_atom": -8}, "measured": ["Measured at an unlisted temperature: a = 7.905 Å, b = 12.766 Å and c = 18.474 Å (Morris et al., Chemistry of Materials, 2013; COD 4001811). The relaxed volume is 0.2% smaller. In the measured cell, the relaxed fractional coordinates put every atom within 0.08 Å of its measured place.", "Measured: band gap 1.92 eV (orthorhombic).", "Measured: density 4.553 g/cm³ (orthorhombic, calculated from X-ray cell).", "Measured: volume 33.29 Å³/atom (293 K, diffraction)."], "structure": {"cell": {"a": 7.93, "b": 12.675, "c": 18.502}, "sites": [["Cs", "4a", 0.2426, 0.1835, 0.1545], ["Cs", "4a", 0.2483, 0.8753, 0.0524], ["Mg", "4a", 0.0171, 0.998, 0.3459], ["Sn", "4a", 0.0043, 0.4822, 0.6525], ["Sn", "4a", 0.232, 0.4289, 0.9848], ["Sn", "4a", 0.2392, 0.4443, 0.3209], ["Se", "4a", 0.0104, 0.1166, 0.9529], ["Se", "4a", 0.0144, 0.1114, 0.739], ["Se", "4a", 0.0268, 0.8791, 0.2329], ["Se", "4a", 0.035, 0.8737, 0.4564], ["Se", "4a", 0.2338, 0.6254, 0.1571], ["Se", "4a", 0.2379, 0.6258, 0.9519], ["Se", "4a", 0.2466, 0.8637, 0.85], ["Se", "4a", 0.2483, 0.6416, 0.3548]], "relaxed_in": "r²SCAN+rVV10", "before_relaxation": {"source": "a measured one from the Crystallography Open Database", "space_group": "P2_12_12_1", "cell": {"a": 7.905, "b": 12.766, "c": 18.474}, "sites": [["Cs", "4a", 0.2457, 0.1827, 0.1551], ["Cs", "4a", 0.2492, 0.8699, 0.0535], ["Mg", "4a", 0.0204, 0.9972, 0.3473], ["Sn", "4a", 0.0065, 0.482, 0.6519], ["Sn", "4a", 0.2327, 0.4298, 0.9848], ["Sn", "4a", 0.2371, 0.4483, 0.3198], ["Se", "4a", 0.0085, 0.1151, 0.9523], ["Se", "4a", 0.0126, 0.1069, 0.7389], ["Se", "4a", 0.027, 0.8819, 0.2333], ["Se", "4a", 0.0344, 0.8746, 0.458], ["Se", "4a", 0.2313, 0.6232, 0.1569], ["Se", "4a", 0.2395, 0.6228, 0.9497], ["Se", "4a", 0.2435, 0.8651, 0.8513], ["Se", "4a", 0.2442, 0.6418, 0.3559]]}}, "notes_on_the_results": {"notes": ["Through its 4 Se, Mg shares corners with 4 Sn. Through its 4 Se, Sn1 shares corners with 2 Mg and 2 Sn (Sn–Se–Sn 96 to 99°). Through their 4 Se, Sn2 and Sn3 each share an edge with 1 Sn, and corners with 1 Mg and 1 Sn (Sn–Se–Sn 96 to 99°). That count leaves out Cs.", "The relaxed crystal is itself among the listed phases, one from the Materials Project, and the Materials Project or the COD lists a sample in its space group.", "No moments survive from a start with parallel spins.", "The band gap is direct, at Γ."]}, "run_times": {"relaxation_and_ground_state": ["The learned potential PET-MAD, first guess at the structure, which DFT may not use (56 atoms): 27 s on 4 vCPUs (AMD EPYC).", "r²SCAN+rVV10 single point, 3 runs (56 atoms): from 15 s (4 k-points) to 90 s (24 k-points) on 16 vCPUs, summing to 2.5 min.", "r²SCAN+rVV10 relaxation (56 atoms, 6 k-points, 7 steps): 59 s on 16 vCPUs (AMD EPYC).", "r²SCAN+rVV10 single point with band energies, 3 runs (56 atoms, 6 k-points): from 31 s (bands at 4 k-points) to 2.3 min (bands at 27 k-points) on 16 vCPUs, summing to 3.4 min.", "r²SCAN+rVV10+SOC single point with band energies (56 atoms, 4 k-points, bands at 11 k-points): 6.9 min on 16 vCPUs (Intel Xeon).", "Together these used 3.7 vCPU-hours."]}}